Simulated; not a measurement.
{"formula": "NaCaAsO4", "space_group": "Pnma", "property": "spin–orbit splittings at the band edges", "method": {"name": "r²SCAN with spin–orbit coupling", "program": "dft", "known_error": "In our tests on 11 semiconductors with no atom heavier than tellurium, r²SCAN's split-off energies were typically 5% under the measured ones (in Carrier and Wei, arXiv:cond-mat/0403409), while its gaps are usually too narrow, and its spin splittings have had only one test against measurement (Sakano et al., arXiv:1205.3005)."}, "notes": ["The bands, and so the gap, were made self-consistent with spin–orbit coupling, with no atom moved.", "The crystal has an inversion, which with time reversal keeps every level twofold, so no band's spins are split.", "The remaining notes are on the crystal's structure and ground state.", "The gap in r²SCAN is typically 20 to 30% too narrow, by our tests."], "caution": "The crystal's structure or ground state is in some doubt; see the notes after the results.", "values": {"r²SCAN_gap_without_the_coupling_eV": 4.52, "r²SCAN_gap_with_the_coupling_eV": 4.52, "valence_top_at": "Γ", "conduction_bottom_at": "Γ", "valence_spin_splitting_meV": 0, "valence_spin_splitting_coefficient_α_eV_Å": 0, "conduction_spin_splitting_meV": 0, "conduction_spin_splitting_coefficient_α_eV_Å": 0}, "structure": {"cell": {"a": 11.475, "b": 6.64, "c": 5.22}, "sites": [["Na", "4a", 0, 0, 0], ["Ca", "4c", 0.2198, 0.25, 0.4934], ["As", "4c", 0.4028, 0.25, 0.9307], ["O", "4c", 0.0399, 0.25, 0.6868], ["O", "4c", 0.397, 0.25, 0.2522], ["O", "8d", 0.1673, 0.5503, 0.2943]], "relaxed_in": "r²SCAN", "starting_structure": "a measured one from the Crystallography Open Database"}, "ground_state": {"method": "r²SCAN", "program": "dft", "energy_above_hull_meV_per_atom": 0, "magnetic_order": "none"}, "notes_on_the_results": {"notes": ["Without the coupling, neither edge is a threefold level that lies clear of the other bands, so no split-off energy is given.", "The remaining notes are on the crystal's structure and ground state.", "Learned potentials relaxed some other structures of this formula and put them higher, and DFT didn't calculate them, so one may still be lower."]}, "run_times": {"this_property": ["r²SCAN+SOC single point with band energies (28 atoms, 24 k-points, with a search for the band edges over many further k-points): 26 s on 16 vCPUs (AMD EPYC)."]}}